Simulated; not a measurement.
{"formula": "Nb3SBr7", "space_group": "P3m1", "property": "point defect", "of": {"defect": "S vacancy"}, "method": {"name": "DD-RSH-CAM supercell at one k-point, with the atoms held where r²SCAN+rVV10 left them after a search in PBEsol, and corrected for its size", "program": "VASP 6.6.1, with our DFT code for the band gap and the permittivities, and pydefect 0.10.1 for the correction", "known_error": "Seven anion vacancies' levels were 0.2 eV from measured ones on average."}, "notes": ["Charges from +2 to −2 were calculated, in a supercell of 55 atoms whose images lie 9.5 Å apart. There, at one mean-value k-point, away from Γ, VASP relaxed eleven defect structures with PBEsol, and then, with r²SCAN+rVV10, the best at each charge that the defect held. A relaxation stops, often at its first step in the second functional, once it is predicted to gain under 4 meV more in the first or 8 meV in the second, and that gain is counted. One that runs out of steps may have up to 50 meV left. The size correction (after Kumagai and Oba) uses a static permittivity of 5.2 to 9.4 by axis.", "VASP then ran DD-RSH-CAM on three of the defect's structures and on the perfect cell, with the atoms held. Those are the states that were stable in r²SCAN or might become so, and the hybrid hasn't tested any other charge. The valence-band top is the perfect cell's highest level, moved by r²SCAN's step from its k-point to the true top, and the gap of 2.0 eV is DD-RSH-CAM's by our DFT code. DD-RSH-CAM's share of exact exchange falls from 100% at short range to 16% at long range, which is the inverse of the crystal's electronic permittivity, and is half way between at 0.4 Å. Where a band edge is made of d levels whose shell isn't full, DD-RSH-CAM's gap can be far too wide: by 1 to 3 eV in the monoxides from MnO to NiO (Liu et al., 2020, J. Phys.: Condens. Matter 32, 015502). In our tests it is 0.7 eV too wide in TiO₂, whose shell is empty, and in LiCoO₂, whose cobalt has no moment, it is 6.5 eV where HSE06 gives 4.2."], "caution": "Some of these results are doubtful; see the notes after them.", "structure": {"cell": {"a": 7.114, "c": 6.32}, "sites": [["Nb", "3d", 0.1347, 0.8653, 0], ["S", "1a", 0, 0, 0.2729], ["Br", "1b", "1/3", "2/3", 0.7775], ["Br", "3d", 0.5017, 0.4983, 0.2283], ["Br", "3d", 0.8308, 0.1692, 0.7324]], "relaxed_in": "r²SCAN+rVV10", "starting_structure": "a calculated one from the Materials Project"}, "values": {"host_band_gap_eV": 2.03, "stable_charges": [1, 0], "further_charges_may_be_stable": true, "transition_levels": [{"charges": "+1/0", "above_valence_band_eV": 0.71, "below_conduction_band_eV": 1.32}]}, "ground_state": {"method": "r²SCAN+rVV10", "program": "our DFT code", "energy_above_hull_meV_per_atom": 0, "magnetic_order": "none"}, "notes_on_the_results": {"notes": ["A charge of −1 isn't counted, since its last carriers may belong to the host, and stay near the defect only in so small a cell. But it may be a real state of the defect.", "As the Fermi level rises through the gap, the defect's charge seems to go from +1 to 0, then −1. (+1/0) lies 0.71 eV above the valence-band top and 1.32 eV below the conduction-band bottom. (0/−1) isn't settled, and came out 1.80 eV above the valence-band top and 0.24 eV below the conduction-band bottom.", "Counting from the valence-band top, the study from r²SCAN+rVV10's energies, in HSE06's gap of 1.6 eV, has (+1/0) at 0.48 eV. That puts (+1/0) 1.12 eV below HSE06's conduction-band bottom.", "At a charge of 0, its 3 nearest Nb (at first 2.39 Å away) move about 0.05 Å inwards. At a charge of −1, with one unpaired electron and 78% of the atoms' spin on three Nb, its 3 nearest Nb (at first 2.39 Å away) move about 0.05 Å inwards. At a charge of +1, with one unpaired electron and 83% of the atoms' spin on three Nb, its 3 nearest Nb (at first 2.39 Å away) move by under 0.05 Å on average.", "At a charge of −1, DD-RSH-CAM leaves a force of 0.8 eV/Å, net of any in the perfect cell, on an atom, so that state might gain up to some tenths of an eV by relaxing.", "The remaining notes are on the crystal's structure and ground state.", "At its size, the gap in r²SCAN+rVV10 is typically 20 to 40% too narrow, by our tests, and can be under half the real one."]}, "run_times": {"this_property": ["Our DFT code, r²SCAN DFPT permittivity and Born charges with their ground state (11 atoms, 5×5×5 k-mesh, further k-points of its own for the field's response): 13 s on 16 vCPUs (AMD EPYC).", "Our DFT code, RPA@r²SCAN dielectric matrix at one q-point with its ground state (11 atoms, 9 k-points, 1,156 empty bands, 150 eV screening cutoff): 90 s on 16 vCPUs (AMD EPYC).", "Our DFT code, DD-RSH-CAM single point (11 atoms, 80 k-points): 61 s on 16 vCPUs (AMD EPYC).", "Our DFT code, DD-RSH-CAM's screened stand-in single point with band energies (11 atoms, 80 k-points, bands at 1 k-point): 65 s on 16 vCPUs (AMD EPYC).", "Our DFT code, r²SCAN single point, 2 runs (11 atoms): 9 s (48 k-points) and 15 s (162 k-points) on 4 vCPUs (AMD EPYC).", "Our DFT code, r²SCAN single point with band energies (11 atoms, 5×5×5 k-mesh, bands at 75 k-points): 10 s on 16 vCPUs (AMD EPYC).", "Our DFT code, r²SCAN single point with band energies (11 atoms, 5×5×5 k-mesh, bands at 29 k-points): 16 s on 4 vCPUs (AMD EPYC).", "Our DFT code, HSE06 single point with band energies (11 atoms, 80 k-points, bands at 1 k-point): 41 s on 16 vCPUs (AMD EPYC).", "Our DFT code, r²SCAN single point with band energies (11 atoms, 80 k-points, bands at 4 k-points): 9 s on 4 vCPUs (AMD EPYC).", "Our DFT code, r²SCAN DFPT Γ-point phonons, permittivity and Born charges with their ground state (11 atoms, 5×5×5 k-mesh, further k-points of its own for the field's response): 40 s on 16 vCPUs (AMD EPYC).", "pydefect, finite-size charge corrections, 14 runs: 2 to 3 s each on 4 vCPUs (AMD EPYC), summing to 33 s.", "Its runs, timed or not, include those on the perfect crystal, and the semilocal search for the defect's structures."]}}